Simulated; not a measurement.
{"formula": "C8H4Cl2CuN2S4", "space_group": "C2/m", "property": "band gap", "method": {"name": "HSE06, without phonons or spin–orbit coupling", "program": "dft", "known_error": "In our tests on 44 magnetic insulators of 3d metals, HSE06 missed the measured gap, mostly an edge of absorption, by 0.7 eV on average, and was usually too wide."}, "notes": ["The least direct gap is taken within one spin.", "HSE06's band edges were sought on its k-mesh, at points where the ground state's bands lie at or near their edges, and where its own levels pointed to a narrower gap. So a place that symmetry doesn't fix is usually taken from those bands, and is only rough.", "Coordinates of k are in the reciprocal axes of the conventional cell.", "The remaining notes are on the crystal's structure and ground state.", "Without a U, r²SCAN+rVV10 can turn an insulating salt or complex with moments into a metal.", "r²SCAN+rVV10 can give a metal moments that are too large, or that the real one lacks, and can choose the wrong order."], "caution": "The crystal's structure or ground state is in some doubt; see the notes after the results.", "values": {"band_gap_eV": 0.9, "gap_type": "indirect", "valence_top_at": "near k = (1, 0.36, −0.5)", "conduction_bottom_at": "zone-boundary point k = (0, 0, 0.5)", "least_direct_gap_eV": 0.95, "least_direct_gap_at": "near k = (1, 0.36, −0.5)", "sizes_of_the_largest_moments_within_atomic_spheres_μB": {"Cu": 0.68}}, "structure": {"cell": {"a": 13.236, "b": 6.855, "c": 13.215, "beta": 102.32}, "sites": [["Cu", "4i", 0.0533, 0, 0.3893], ["C", "4i", 0.3744, 0, 0.0191], ["C", "4i", 0.3998, 0, 0.1245], ["C", "8j", 0.0046, 0.3965, 0.6952], ["C", "8j", 0.1125, 0.3999, 0.4593], ["C", "8j", 0.1742, 0.4026, 0.1731], ["N", "8j", 0.0512, 0.2964, 0.3831], ["H", "8j", 0.1604, 0.319, 0.5217], ["H", "8j", 0.1948, 0.3101, 0.2408], ["S", "8j", 0.0815, 0.285, 0.8021], ["S", "8j", 0.143, 0.2859, 0.0544], ["Cl", "4i", 0.1181, 0, 0.5974], ["Cl", "4i", 0.2, 0, 0.3276]], "relaxed_in": "r²SCAN+rVV10", "starting_structure": "a measured one from the Crystallography Open Database"}, "ground_state": {"method": "r²SCAN+rVV10", "program": "dft", "energy_above_hull_meV_per_atom": 301, "band_gap_eV": 0.0, "magnetic_order": "ferromagnetic", "kind_of_order_is_decided_in_this_method": false}, "notes_on_the_results": {"notes": ["Both edges belong to the minority spin.", "The structure was relaxed as a metal's, since r²SCAN+rVV10 leaves it no gap.", "The remaining notes are on the crystal's structure and ground state.", "The magnetic order is undecided, since the lowest states are too close to rank with confidence.", "The ground state's Fermi level lies about 0.5 eV above a gap of about 0.6 eV, with 4 electrons between them for every 42 atoms, and about 0.2 eV below a gap of about 0.6 eV, with 2 holes between them for every 42 atoms."]}, "run_times": {"this_property": ["HSE06 single point with band energies, 2 runs (42 atoms, 24 k-points, spin-polarised): 97 s (bands at 8 k-points) and 2.1 min (bands at 14 k-points) on 32 vCPUs (AMD EPYC).", "PBEsol+U single point, 2 runs (42 atoms, 9 k-points, spin-polarised): 20 to 23 s each on 4 vCPUs (AMD EPYC).", "PBEsol+U search for the lowest filling of the orbitals (42 atoms, 9 k-points, spin-polarised, light settings): 3.5 min on 4 vCPUs (AMD EPYC).", "HSE06 single point with band energies (42 atoms, 24 k-points, bands at 8 k-points, spin-polarised): 10 min on 32 vCPUs (AMD EPYC).", "Together these used 7.8 vCPU-hours."]}}